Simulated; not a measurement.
{"formula": "Hf4RhAu", "space_group": "P4/mmm", "property": "orbital make-up of the electronic states", "method": {"name": "r²SCAN, with Löwdin's projections of the states", "program": "our DFT code", "known_error": "In our tests on 61 crystals, our DFT code and VASP agreed within 0.05 eV on a centre and 1 point on a share nine times in ten, but another choice of orbitals often changes a share by 10 to 60% of itself, and typically moves a centre by 0.1 eV, or by 0.3 for an early metal's d and 0.7 for a metal's p."}, "notes": ["Our DFT code projects the states on free atoms' orbitals, made orthogonal by Löwdin's method, and our own script averages over energy, so counts and shares are approximate.", "A shell's centre is the mean energy of the middle 80% of its filled states, over all its element's atoms, and its marks are the means around their 10% and 90% points. Its count includes its share of the bonds, so a formally empty shell has one too.", "Energies are from the Fermi level, and states are counted down to −12 eV, or −17 for Hf 5d. A shell may have gaps between its marks, so its centre is a mean and needn't be a level. Weight in a distant band can pull a mark far out, and the centre too.", "Densities of states are of both spins, and are converged to about 5%, except beside narrow peaks and in dips. Those at the Fermi level are averaged over about 0.1 eV, so beside a steep edge they take in its tail.", "The rest of the states lies in shells that aren't named, such as most elements' outer s, or in no orbital, as between the atoms. Most metals' empty p shells aren't projected on, so their neighbours' counts and shares take in part of that weight.", "These states are calculated without spin–orbit coupling, which would split Au 5d and Hf 5d."], "values": {"filled_shells": {"Hf 5d": {"electrons_per_atom": 3.0, "centre_eV": -1.89, "lower_mark_eV": -4.8, "upper_mark_eV": -0.5}, "Rh 4d": {"electrons_per_atom": 8.3, "centre_eV": -3.17, "lower_mark_eV": -4.4, "upper_mark_eV": -1.5}, "Au 5d": {"electrons_per_atom": 9.5, "centre_eV": -5.31, "lower_mark_eV": -6.1, "upper_mark_eV": -3.8}}, "states_at_the_fermi_level_per_eV_per_atom": 0.5, "mean_states_per_eV_per_atom_in_ranges_from_the_fermi_level": {"−1.5 to 0 eV": 0.92, "−0.3 to 0 eV": 0.53, "0 to 0.3 eV": 0.47, "0 to 1.5 eV": 0.67}, "shares_at_the_fermi_level_percent": {"Hf 5d": 57, "Rh 4d": 20, "Au 5d": 2, "the rest": 20}, "states_at_the_fermi_level_per_eV_per_atom_of_its_element": {"Hf 5d": 0.43, "Rh 4d": 0.61, "Au 5d": 0.072}}, "structure": {"cell": {"a": 3.236, "c": 11.162}, "sites": [["Hf", "2g", 0, 0, 0.3309], ["Hf", "2h", 0.5, 0.5, 0.1482], ["Rh", "1a", 0, 0, 0], ["Au", "1d", 0.5, 0.5, 0.5]], "relaxed_in": "r²SCAN", "starting_structure": "a calculated one from the Alexandria database"}, "ground_state": {"method": "r²SCAN", "program": "our DFT code", "energy_above_hull_meV_per_atom": 0, "magnetic_order": "none"}, "notes_on_the_results": {"notes": ["Within 1.5 eV of the Fermi level the density of states, per eV and atom and averaged over about 0.1 eV, is highest (1.74) at −0.75 eV. It stays above half of that from −1.13 to −0.43 eV. Within 1.5 eV of the Fermi level it is lowest (0.44) at −1.40 eV."]}, "run_times": {"this_property": ["Our DFT code, r²SCAN single point with density of states (6 atoms, 484 k-points, 2,400-point k-mesh for the density of states): 44 s on 4 vCPUs (AMD EPYC)."]}}